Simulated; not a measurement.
{"formula": "IrCu5Zn6", "space_group": "Cmmm", "property": "electric field gradients and quadrupole couplings", "method": {"name": "r²SCAN", "program": "dft", "known_error": "These runs use's own PAW data, which differ from the ground state's."}, "notes": ["The gradients are for atoms at rest. Vzz is the tensor's principal value of largest size. A coupling is the size of eQVzz/h, for the isotope's tabulated quadrupole moment Q (Stone, IAEA, INDC(NDS)-0833, 2021). A site's number counts its element's sites in the structure's order.", "Spin–orbit coupling is left out, which can move the gradients at and beside Ir. In our tests it moved some heavy elements' by next to nothing, and Bi's in Bi₂Se₃ by over half."], "caution": "Some of these results are doubtful; see the notes after them.", "structure": {"cell": {"a": 3.772, "b": 11.374, "c": 7.104}, "sites": [["Ir", "2a", 0, 0, 0], ["Cu", "2d", 0, 0, 0.5], ["Cu", "4i", 0, 0.3295, 0], ["Cu", "4j", 0, 0.33, 0.5], ["Zn", "4l", 0, 0.5, 0.2542], ["Zn", "8n", 0, 0.1664, 0.2522]], "relaxed_in": "r²SCAN", "starting_structure": "a calculated one from the Alexandria database"}, "values": {"sites": {"Ir": {"Vzz_1e21_V_per_m2": -4.87, "asymmetry": 0.04, "Vzz_axis": "along b", "isotope": "191Ir", "quadrupole_coupling_size_MHz": 96.2, "highest_NQR_line_MHz": 48.1}, "Cu1": {"Vzz_1e21_V_per_m2": 1.93, "asymmetry": 0.2, "isotope": "63Cu", "quadrupole_coupling_size_MHz": 10.3, "highest_NQR_line_MHz": 5.17}, "Cu2": {"Vzz_1e21_V_per_m2": 3.34, "asymmetry": 0.22, "isotope": "63Cu", "quadrupole_coupling_size_MHz": 17.8, "highest_NQR_line_MHz": 8.96}, "Cu3": {"Vzz_1e21_V_per_m2": 1.36, "asymmetry": 0.35, "isotope": "63Cu", "quadrupole_coupling_size_MHz": 7.22, "highest_NQR_line_MHz": 3.68}, "Zn1": {"Vzz_1e21_V_per_m2": 3.59, "asymmetry": 0.03, "isotope": "67Zn", "quadrupole_coupling_size_MHz": 10.6, "highest_NQR_line_MHz": 3.18}, "Zn2": {"Vzz_1e21_V_per_m2": -3.87, "asymmetry": 0.14, "isotope": "67Zn", "quadrupole_coupling_size_MHz": 11.4, "highest_NQR_line_MHz": 3.41}}}, "ground_state": {"method": "r²SCAN", "program": "dft", "energy_above_hull_meV_per_atom": 33, "magnetic_order": "none"}, "notes_on_the_results": {"notes": ["At Ir, a coarser mesh of k-points changes the gradient by 8%.", "By Löwdin's projections in the DFT code, Ir's d orbitals hold 8.61 electrons, and dxy + dx²−y² − (dxz + dyz)/2 − dz² is +0.01, with z along the axis of Vzz. These counts move charge from anions to cations, so they compare only between sites with like neighbours, and to about 0.03 electron. A positive imbalance makes Vzz more positive, but uneven p orbitals, which aren't counted, often outweigh it.", "The gradient at Ir is less sure than the known error says.", "At Cu1, Cu2, Cu3, Zn1 and Zn2, a coarser mesh of k-points may change the gradient by up to a quarter, or by 0.04 × 10²¹ V/m² where it is small."]}, "run_times": {"this_property": ["r²SCAN single point with electric field gradients (12 atoms, 1,152 k-points): 36 s on 4 vCPUs (Intel Xeon).", "r²SCAN single point with electric field gradients on a coarser k-mesh as a check (12 atoms, 540 k-points): 45 s on 4 vCPUs (Intel Xeon).", "r²SCAN single point (12 atoms, 540 k-points): 55 s on 4 vCPUs (AMD EPYC).", "Together these used 9.1 vCPU-minutes."]}}